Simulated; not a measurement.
{"series": "A molecule breaks one of a surface atom's bonds (the etchant: ClF₃; the proton's relay: none; the atom's end groups: F₂; the atom's bonds to the solid: 2; the kind of bond: one to the solid)", "what_changes": "the surface and its site", "about": "These values are gathered from the members' own records, and the series may have further members that aren't given here. A pair of members is compared in the methods that have both. The methods disagree on it if two put it in opposite orders, each by more than any stated margin, and it's otherwise too close to tell if one is within that margin. Signs are counted likewise. A percentage is null where the mean size is within the margin. Agreement between methods doesn't show that they're right.", "quantities": [{"quantity": "the barrier from the lowest earlier minimum on the surface to the saddle, in eV", "methods_and_checks": ["Plane-wave PAW DFT on slabs in VASP 6.6.1, with no zero-point terms. A learned potential proposed the structures, r²SCAN+rVV10 converged them, and any other method is a single point on those. Where 17 saddles from the same search were set against experiments, mostly for small molecules on silicon and metals, r²SCAN+rVV10's energy from the gas was off by 0.38 eV on average (70% of their mean size), and too low in 16. Against seven measured activation energies of eliminations from silanes, halodisilanes and germanes in the gas, r²SCAN+rVV10 with zero-point terms was off by 0.18 eV on average (8%), and missed our mark on the changes between like reactions (0.28 eV off, or about 100% of their mean size). On those molecules ωB97M-V (7%) and CCSD(T) (5%) met our marks. The highest step of one atom's removal didn't predict the measured activation energies of eight whole etches of Si and SiO₂, and missed our mark. Three of those, all by halogens or their atoms, had a stage for which no path to a stable product was found, and the other five were off by 0.8 eV on average (about 80%). These checks, and any counts of repeated searches, are from calculations in our DFT code, another code. The quickest 26 of 28 steps that were searched afresh in both codes had the same sort of outcome, though in one a search found only a part of the path. Their r²SCAN+rVV10 barriers and other energies differed by a mean 0.018 eV (under 2%), and by at most 0.05 eV but for two reaction energies (0.13 and 0.28 eV), whose searches probably found different products. The other 2 weren't compared. RPBE has no dispersion term, so can put a state that dispersion binds, as it does a large adsorbed molecule, far too high. The methods' agreement is therefore also counted without it. A value “on a cluster” is a hybrid's on the slab, corrected to the named method on a cluster that is cut from it, and so isn't independent of that hybrid's."], "members": [{"member": "amorphous SiO₂ with 4.1 F per nm²; site 2; (*O)₂SiF₂; bond to *O (a back bond)", "note": "Its own record lists a doubt. In the lowest product an F also bridges the Cl and another Si, which the equation doesn't show, and its energy includes.", "r²SCAN+rVV10": 0.92, "CCSD(T) on a cluster": 1.09, "HSE06-D3(BJ)": 1.01, "rev-vdW-DF2": 0.8, "RPBE": 0.66, "ωB97M-V on a cluster": 1.06}, {"member": "α-quartz SiO₂(0001) with 9.7 geminal silanols per nm²; site 1; (*O)₂SiF₂; bond to *O (a back bond)", "note": "Its own record lists a doubt.", "r²SCAN+rVV10": 1.42, "CCSD(T) on a cluster": 1.57, "HSE06-D3(BJ)": 1.63, "rev-vdW-DF2": 1.43, "RPBE": 2.18, "ωB97M-V on a cluster": 1.59}], "agreement": {"margin": 0.03, "all methods but CCSD(T) on a cluster and RPBE and ωB97M-V on a cluster": {"on_each_member's_sign": {"agree": 2, "disagree": 0}, "on_each_pair's_order": {"agree": 1, "disagree": 0}}, "all methods": {"on_each_member's_sign": {"agree": 2, "disagree": 0}, "on_each_pair's_order": {"agree": 1, "disagree": 0}}, "HSE06-D3(BJ) against r²SCAN+rVV10": {"on_each_member's_sign": {"agree": 2, "disagree": 0}, "on_each_pair's_order": {"agree": 1, "disagree": 0}, "mean_difference": 0.15, "mean_absolute_difference_as_percent_of_the_mean_size": 12.8, "mean_absolute_difference_in_changes_between_members_as_percent_of_their_mean_size": 24.0}, "rev-vdW-DF2 against r²SCAN+rVV10": {"on_each_member's_sign": {"agree": 2, "disagree": 0}, "on_each_pair's_order": {"agree": 1, "disagree": 0}, "mean_difference": -0.055, "mean_absolute_difference_as_percent_of_the_mean_size": 5.6, "mean_absolute_difference_in_changes_between_members_as_percent_of_their_mean_size": 26.0}, "CCSD(T) on a cluster against r²SCAN+rVV10": {"on_each_member's_sign": {"agree": 2, "disagree": 0}, "on_each_pair's_order": {"agree": 1, "disagree": 0}, "mean_difference": 0.16, "mean_absolute_difference_as_percent_of_the_mean_size": 13.7, "mean_absolute_difference_in_changes_between_members_as_percent_of_their_mean_size": 4.0}, "RPBE against r²SCAN+rVV10": {"on_each_member's_sign": {"agree": 2, "disagree": 0}, "on_each_pair's_order": {"agree": 1, "disagree": 0}, "mean_difference": 0.25, "mean_absolute_difference_as_percent_of_the_mean_size": 43.6, "mean_absolute_difference_in_changes_between_members_as_percent_of_their_mean_size": 204.0}, "ωB97M-V on a cluster against r²SCAN+rVV10": {"on_each_member's_sign": {"agree": 2, "disagree": 0}, "on_each_pair's_order": {"agree": 1, "disagree": 0}, "mean_difference": 0.155, "mean_absolute_difference_as_percent_of_the_mean_size": 13.2, "mean_absolute_difference_in_changes_between_members_as_percent_of_their_mean_size": 6.0}}}, {"quantity": "the largest rise on the whole way from the reactants to the products, any desorption included, in eV", "methods_and_checks": ["Plane-wave PAW DFT on slabs in VASP 6.6.1, with no zero-point terms. A learned potential proposed the structures, r²SCAN+rVV10 converged them, and any other method is a single point on those. Where 17 saddles from the same search were set against experiments, mostly for small molecules on silicon and metals, r²SCAN+rVV10's energy from the gas was off by 0.38 eV on average (70% of their mean size), and too low in 16. Against seven measured activation energies of eliminations from silanes, halodisilanes and germanes in the gas, r²SCAN+rVV10 with zero-point terms was off by 0.18 eV on average (8%), and missed our mark on the changes between like reactions (0.28 eV off, or about 100% of their mean size). On those molecules ωB97M-V (7%) and CCSD(T) (5%) met our marks. The highest step of one atom's removal didn't predict the measured activation energies of eight whole etches of Si and SiO₂, and missed our mark. Three of those, all by halogens or their atoms, had a stage for which no path to a stable product was found, and the other five were off by 0.8 eV on average (about 80%). These checks, and any counts of repeated searches, are from calculations in our DFT code, another code. The quickest 26 of 28 steps that were searched afresh in both codes had the same sort of outcome, though in one a search found only a part of the path. Their r²SCAN+rVV10 barriers and other energies differed by a mean 0.018 eV (under 2%), and by at most 0.05 eV but for two reaction energies (0.13 and 0.28 eV), whose searches probably found different products. The other 2 weren't compared. RPBE has no dispersion term, so can put a state that dispersion binds, as it does a large adsorbed molecule, far too high. The methods' agreement is therefore also counted without it. A value “on a cluster” is a hybrid's on the slab, corrected to the named method on a cluster that is cut from it, and so isn't independent of that hybrid's."], "members": [{"member": "amorphous SiO₂ with 4.1 F per nm²; site 2; (*O)₂SiF₂; bond to *O (a back bond)", "note": "Its own record lists a doubt. In the lowest product an F also bridges the Cl and another Si, which the equation doesn't show, and its energy includes.", "r²SCAN+rVV10": 0.92, "CCSD(T) on a cluster": 1.09, "HSE06-D3(BJ)": 1.01, "rev-vdW-DF2": 0.8, "RPBE": 1.12, "ωB97M-V on a cluster": 1.06}, {"member": "α-quartz SiO₂(0001) with 9.7 geminal silanols per nm²; site 1; (*O)₂SiF₂; bond to *O (a back bond)", "note": "Its own record lists a doubt.", "r²SCAN+rVV10": 1.42, "CCSD(T) on a cluster": 1.57, "HSE06-D3(BJ)": 1.63, "rev-vdW-DF2": 1.43, "RPBE": 2.18, "ωB97M-V on a cluster": 1.59}], "agreement": {"margin": 0.03, "all methods but CCSD(T) on a cluster and RPBE and ωB97M-V on a cluster": {"on_each_member's_sign": {"agree": 2, "disagree": 0}, "on_each_pair's_order": {"agree": 1, "disagree": 0}}, "all methods": {"on_each_member's_sign": {"agree": 2, "disagree": 0}, "on_each_pair's_order": {"agree": 1, "disagree": 0}}, "HSE06-D3(BJ) against r²SCAN+rVV10": {"on_each_member's_sign": {"agree": 2, "disagree": 0}, "on_each_pair's_order": {"agree": 1, "disagree": 0}, "mean_difference": 0.15, "mean_absolute_difference_as_percent_of_the_mean_size": 12.8, "mean_absolute_difference_in_changes_between_members_as_percent_of_their_mean_size": 24.0}, "rev-vdW-DF2 against r²SCAN+rVV10": {"on_each_member's_sign": {"agree": 2, "disagree": 0}, "on_each_pair's_order": {"agree": 1, "disagree": 0}, "mean_difference": -0.055, "mean_absolute_difference_as_percent_of_the_mean_size": 5.6, "mean_absolute_difference_in_changes_between_members_as_percent_of_their_mean_size": 26.0}, "CCSD(T) on a cluster against r²SCAN+rVV10": {"on_each_member's_sign": {"agree": 2, "disagree": 0}, "on_each_pair's_order": {"agree": 1, "disagree": 0}, "mean_difference": 0.16, "mean_absolute_difference_as_percent_of_the_mean_size": 13.7, "mean_absolute_difference_in_changes_between_members_as_percent_of_their_mean_size": 4.0}, "RPBE against r²SCAN+rVV10": {"on_each_member's_sign": {"agree": 2, "disagree": 0}, "on_each_pair's_order": {"agree": 1, "disagree": 0}, "mean_difference": 0.48, "mean_absolute_difference_as_percent_of_the_mean_size": 41.0, "mean_absolute_difference_in_changes_between_members_as_percent_of_their_mean_size": 112.0}, "ωB97M-V on a cluster against r²SCAN+rVV10": {"on_each_member's_sign": {"agree": 2, "disagree": 0}, "on_each_pair's_order": {"agree": 1, "disagree": 0}, "mean_difference": 0.155, "mean_absolute_difference_as_percent_of_the_mean_size": 13.2, "mean_absolute_difference_in_changes_between_members_as_percent_of_their_mean_size": 6.0}}}, {"quantity": "the saddle's energy from the gas, in eV", "methods_and_checks": ["Plane-wave PAW DFT on slabs in VASP 6.6.1, with no zero-point terms. A learned potential proposed the structures, r²SCAN+rVV10 converged them, and any other method is a single point on those. Where 17 saddles from the same search were set against experiments, mostly for small molecules on silicon and metals, r²SCAN+rVV10's energy from the gas was off by 0.38 eV on average (70% of their mean size), and too low in 16. Against seven measured activation energies of eliminations from silanes, halodisilanes and germanes in the gas, r²SCAN+rVV10 with zero-point terms was off by 0.18 eV on average (8%), and missed our mark on the changes between like reactions (0.28 eV off, or about 100% of their mean size). On those molecules ωB97M-V (7%) and CCSD(T) (5%) met our marks. The highest step of one atom's removal didn't predict the measured activation energies of eight whole etches of Si and SiO₂, and missed our mark. Three of those, all by halogens or their atoms, had a stage for which no path to a stable product was found, and the other five were off by 0.8 eV on average (about 80%). These checks, and any counts of repeated searches, are from calculations in our DFT code, another code. The quickest 26 of 28 steps that were searched afresh in both codes had the same sort of outcome, though in one a search found only a part of the path. Their r²SCAN+rVV10 barriers and other energies differed by a mean 0.018 eV (under 2%), and by at most 0.05 eV but for two reaction energies (0.13 and 0.28 eV), whose searches probably found different products. The other 2 weren't compared. RPBE has no dispersion term, so can put a state that dispersion binds, as it does a large adsorbed molecule, far too high. The methods' agreement is therefore also counted without it. A value “on a cluster” is a hybrid's on the slab, corrected to the named method on a cluster that is cut from it, and so isn't independent of that hybrid's."], "members": [{"member": "amorphous SiO₂ with 4.1 F per nm²; site 2; (*O)₂SiF₂; bond to *O (a back bond)", "note": "Its own record lists a doubt. In the lowest product an F also bridges the Cl and another Si, which the equation doesn't show, and its energy includes.", "r²SCAN+rVV10": 0.37, "CCSD(T) on a cluster": 0.71, "HSE06-D3(BJ)": 0.64, "rev-vdW-DF2": 0.37, "RPBE": 1.12, "ωB97M-V on a cluster": 0.68}, {"member": "α-quartz SiO₂(0001) with 9.7 geminal silanols per nm²; site 1; (*O)₂SiF₂; bond to *O (a back bond)", "note": "Its own record lists a doubt.", "r²SCAN+rVV10": 0.78, "CCSD(T) on a cluster": 1.09, "HSE06-D3(BJ)": 1.16, "rev-vdW-DF2": 0.83, "RPBE": 2.07, "ωB97M-V on a cluster": 1.13}], "agreement": {"margin": 0.03, "all methods but CCSD(T) on a cluster and RPBE and ωB97M-V on a cluster": {"on_each_member's_sign": {"agree": 2, "disagree": 0}, "on_each_pair's_order": {"agree": 1, "disagree": 0}}, "all methods": {"on_each_member's_sign": {"agree": 2, "disagree": 0}, "on_each_pair's_order": {"agree": 1, "disagree": 0}}, "HSE06-D3(BJ) against r²SCAN+rVV10": {"on_each_member's_sign": {"agree": 2, "disagree": 0}, "on_each_pair's_order": {"agree": 1, "disagree": 0}, "mean_difference": 0.325, "mean_absolute_difference_as_percent_of_the_mean_size": 56.5, "mean_absolute_difference_in_changes_between_members_as_percent_of_their_mean_size": 26.8}, "rev-vdW-DF2 against r²SCAN+rVV10": {"on_each_member's_sign": {"agree": 2, "disagree": 0}, "on_each_pair's_order": {"agree": 1, "disagree": 0}, "mean_difference": 0.025, "mean_absolute_difference_as_percent_of_the_mean_size": 4.3, "mean_absolute_difference_in_changes_between_members_as_percent_of_their_mean_size": 12.2}, "CCSD(T) on a cluster against r²SCAN+rVV10": {"on_each_member's_sign": {"agree": 2, "disagree": 0}, "on_each_pair's_order": {"agree": 1, "disagree": 0}, "mean_difference": 0.325, "mean_absolute_difference_as_percent_of_the_mean_size": 56.5, "mean_absolute_difference_in_changes_between_members_as_percent_of_their_mean_size": 7.3}, "RPBE against r²SCAN+rVV10": {"on_each_member's_sign": {"agree": 2, "disagree": 0}, "on_each_pair's_order": {"agree": 1, "disagree": 0}, "mean_difference": 1.02, "mean_absolute_difference_as_percent_of_the_mean_size": 177.4, "mean_absolute_difference_in_changes_between_members_as_percent_of_their_mean_size": 131.7}, "ωB97M-V on a cluster against r²SCAN+rVV10": {"on_each_member's_sign": {"agree": 2, "disagree": 0}, "on_each_pair's_order": {"agree": 1, "disagree": 0}, "mean_difference": 0.33, "mean_absolute_difference_as_percent_of_the_mean_size": 57.4, "mean_absolute_difference_in_changes_between_members_as_percent_of_their_mean_size": 9.8}}}, {"quantity": "the adsorption energy, in eV", "methods_and_checks": ["Plane-wave PAW DFT on slabs in VASP 6.6.1, with no zero-point terms. A learned potential proposed the structures, r²SCAN+rVV10 converged them, and any other method is a single point on those. Where 17 saddles from the same search were set against experiments, mostly for small molecules on silicon and metals, r²SCAN+rVV10's energy from the gas was off by 0.38 eV on average (70% of their mean size), and too low in 16. Against seven measured activation energies of eliminations from silanes, halodisilanes and germanes in the gas, r²SCAN+rVV10 with zero-point terms was off by 0.18 eV on average (8%), and missed our mark on the changes between like reactions (0.28 eV off, or about 100% of their mean size). On those molecules ωB97M-V (7%) and CCSD(T) (5%) met our marks. The highest step of one atom's removal didn't predict the measured activation energies of eight whole etches of Si and SiO₂, and missed our mark. Three of those, all by halogens or their atoms, had a stage for which no path to a stable product was found, and the other five were off by 0.8 eV on average (about 80%). These checks, and any counts of repeated searches, are from calculations in our DFT code, another code. The quickest 26 of 28 steps that were searched afresh in both codes had the same sort of outcome, though in one a search found only a part of the path. Their r²SCAN+rVV10 barriers and other energies differed by a mean 0.018 eV (under 2%), and by at most 0.05 eV but for two reaction energies (0.13 and 0.28 eV), whose searches probably found different products. The other 2 weren't compared. RPBE has no dispersion term, so can put a state that dispersion binds, as it does a large adsorbed molecule, far too high. The methods' agreement is therefore also counted without it. A value “on a cluster” is a hybrid's on the slab, corrected to the named method on a cluster that is cut from it, and so isn't independent of that hybrid's."], "members": [{"member": "amorphous SiO₂ with 4.1 F per nm²; site 2; (*O)₂SiF₂; bond to *O (a back bond)", "note": "Its own record lists a doubt. In the lowest product an F also bridges the Cl and another Si, which the equation doesn't show, and its energy includes.", "r²SCAN+rVV10": -0.54, "CCSD(T) on a cluster": -0.38, "HSE06-D3(BJ)": -0.37, "rev-vdW-DF2": -0.43, "RPBE": 0.46, "ωB97M-V on a cluster": -0.38}, {"member": "α-quartz SiO₂(0001) with 9.7 geminal silanols per nm²; site 1; (*O)₂SiF₂; bond to *O (a back bond)", "note": "Its own record lists a doubt.", "r²SCAN+rVV10": -0.64, "CCSD(T) on a cluster": -0.49, "HSE06-D3(BJ)": -0.47, "rev-vdW-DF2": -0.61, "RPBE": -0.12, "ωB97M-V on a cluster": -0.46}], "agreement": {"margin": 0.03, "all methods but CCSD(T) on a cluster and RPBE and ωB97M-V on a cluster": {"on_each_member's_sign": {"agree": 2, "disagree": 0}, "on_each_pair's_order": {"agree": 1, "disagree": 0}}, "all methods": {"on_each_member's_sign": {"agree": 1, "disagree": 1}, "on_each_pair's_order": {"agree": 1, "disagree": 0}}, "HSE06-D3(BJ) against r²SCAN+rVV10": {"on_each_member's_sign": {"agree": 2, "disagree": 0}, "on_each_pair's_order": {"agree": 1, "disagree": 0}, "mean_difference": 0.17, "mean_absolute_difference_as_percent_of_the_mean_size": 28.8, "mean_absolute_difference_in_changes_between_members_as_percent_of_their_mean_size": 0.0}, "rev-vdW-DF2 against r²SCAN+rVV10": {"on_each_member's_sign": {"agree": 2, "disagree": 0}, "on_each_pair's_order": {"agree": 1, "disagree": 0}, "mean_difference": 0.07, "mean_absolute_difference_as_percent_of_the_mean_size": 11.9, "mean_absolute_difference_in_changes_between_members_as_percent_of_their_mean_size": 80.0}, "CCSD(T) on a cluster against r²SCAN+rVV10": {"on_each_member's_sign": {"agree": 2, "disagree": 0}, "on_each_pair's_order": {"agree": 1, "disagree": 0}, "mean_difference": 0.155, "mean_absolute_difference_as_percent_of_the_mean_size": 26.3, "mean_absolute_difference_in_changes_between_members_as_percent_of_their_mean_size": 10.0}, "RPBE against r²SCAN+rVV10": {"on_each_member's_sign": {"agree": 1, "disagree": 1}, "on_each_pair's_order": {"agree": 1, "disagree": 0}, "mean_difference": 0.76, "mean_absolute_difference_as_percent_of_the_mean_size": 128.8, "mean_absolute_difference_in_changes_between_members_as_percent_of_their_mean_size": 480.0}, "ωB97M-V on a cluster against r²SCAN+rVV10": {"on_each_member's_sign": {"agree": 2, "disagree": 0}, "on_each_pair's_order": {"agree": 1, "disagree": 0}, "mean_difference": 0.17, "mean_absolute_difference_as_percent_of_the_mean_size": 28.8, "mean_absolute_difference_in_changes_between_members_as_percent_of_their_mean_size": 20.0}}}, {"quantity": "the reaction energy, in eV", "methods_and_checks": ["Plane-wave PAW DFT on slabs in VASP 6.6.1, with no zero-point terms. A learned potential proposed the structures, r²SCAN+rVV10 converged them, and any other method is a single point on those. Where 17 saddles from the same search were set against experiments, mostly for small molecules on silicon and metals, r²SCAN+rVV10's energy from the gas was off by 0.38 eV on average (70% of their mean size), and too low in 16. Against seven measured activation energies of eliminations from silanes, halodisilanes and germanes in the gas, r²SCAN+rVV10 with zero-point terms was off by 0.18 eV on average (8%), and missed our mark on the changes between like reactions (0.28 eV off, or about 100% of their mean size). On those molecules ωB97M-V (7%) and CCSD(T) (5%) met our marks. The highest step of one atom's removal didn't predict the measured activation energies of eight whole etches of Si and SiO₂, and missed our mark. Three of those, all by halogens or their atoms, had a stage for which no path to a stable product was found, and the other five were off by 0.8 eV on average (about 80%). These checks, and any counts of repeated searches, are from calculations in our DFT code, another code. The quickest 26 of 28 steps that were searched afresh in both codes had the same sort of outcome, though in one a search found only a part of the path. Their r²SCAN+rVV10 barriers and other energies differed by a mean 0.018 eV (under 2%), and by at most 0.05 eV but for two reaction energies (0.13 and 0.28 eV), whose searches probably found different products. The other 2 weren't compared. RPBE has no dispersion term, so can put a state that dispersion binds, as it does a large adsorbed molecule, far too high. The methods' agreement is therefore also counted without it. A value “on a cluster” is a hybrid's on the slab, corrected to the named method on a cluster that is cut from it, and so isn't independent of that hybrid's."], "members": [{"member": "amorphous SiO₂ with 4.1 F per nm²; site 2; (*O)₂SiF₂; bond to *O (a back bond)", "note": "Its own record lists a doubt. In the lowest product an F also bridges the Cl and another Si, which the equation doesn't show, and its energy includes. It's to the lowest product found, which is at another bond or site than the path. The path's own is -0.24 eV in r²SCAN+rVV10.", "r²SCAN+rVV10": -0.67, "HSE06-D3(BJ)": -0.49, "rev-vdW-DF2": -0.49, "RPBE": 0.36}, {"member": "α-quartz SiO₂(0001) with 9.7 geminal silanols per nm²; site 1; (*O)₂SiF₂; bond to *O (a back bond)", "note": "Its own record lists a doubt.", "r²SCAN+rVV10": 0.27, "CCSD(T) on a cluster": 0.59, "HSE06-D3(BJ)": 0.71, "rev-vdW-DF2": 0.46, "RPBE": 1.61, "ωB97M-V on a cluster": 0.7}], "agreement": {"margin": 0.03, "all methods but RPBE and CCSD(T) on a cluster and ωB97M-V on a cluster": {"on_each_member's_sign": {"agree": 2, "disagree": 0}, "on_each_pair's_order": {"agree": 1, "disagree": 0}}, "all methods": {"on_each_member's_sign": {"agree": 1, "disagree": 1}, "on_each_pair's_order": {"agree": 1, "disagree": 0}}, "HSE06-D3(BJ) against r²SCAN+rVV10": {"on_each_member's_sign": {"agree": 2, "disagree": 0}, "on_each_pair's_order": {"agree": 1, "disagree": 0}, "mean_difference": 0.31, "mean_absolute_difference_as_percent_of_the_mean_size": 66.0, "mean_absolute_difference_in_changes_between_members_as_percent_of_their_mean_size": 27.7}, "rev-vdW-DF2 against r²SCAN+rVV10": {"on_each_member's_sign": {"agree": 2, "disagree": 0}, "on_each_pair's_order": {"agree": 1, "disagree": 0}, "mean_difference": 0.185, "mean_absolute_difference_as_percent_of_the_mean_size": 39.4, "mean_absolute_difference_in_changes_between_members_as_percent_of_their_mean_size": 1.1}, "RPBE against r²SCAN+rVV10": {"on_each_member's_sign": {"agree": 1, "disagree": 1}, "on_each_pair's_order": {"agree": 1, "disagree": 0}, "mean_difference": 1.19, "mean_absolute_difference_as_percent_of_the_mean_size": 252.1, "mean_absolute_difference_in_changes_between_members_as_percent_of_their_mean_size": 33.0}}}]}